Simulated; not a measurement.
{"formula": "YSc3O6", "space_group": "Ia-3", "property": "core-level shift in X-ray photoemission", "of": {"line": "Sc 2p", "reference": "scandium, in space group 194"}, "method": {"name": "r²SCAN without spin–orbit coupling, with a core electron taken out of one atom in a supercell of 40 atoms, and the valence electrons relaxed (ΔSCF). Our own script subtracts the reference crystal's result", "program": "VASP 6.6.1, with our DFT code and pydefect 0.10.1 for a charged supercell's images", "known_error": "In our tests on 16 lines of oxides with a gap, 11 shifts were 0.4 to 1.5 eV above the measured ones, by 1.1 on average, and the others, which were Ti's and those of the narrow-gap Bi₂O₂Se, were up to 0.8 below them."}, "notes": ["The hole leaves the supercell charged. The screening part includes a correction of +0.63 eV for its periodic images, with the electrons' permittivity of 4.2 that our DFT code gives in r²SCAN.", "Counted from the valence band's top, as the known error's measurements of such crystals are too, a shift tells as much of that top as of the atom's charge. Counted from the Fermi level, as most spectra are, the line would lie higher by up to that top's real distance from the conduction band. The top is r²SCAN's, whose error differs between kinds of state, so a small shift between two crystals with unlike tops may be the functional's.", "A positive shift is a higher binding energy than the reference's. The initial-state part is from the level's depth in the ground state, and the screening part is positive where the hole is screened less well than in the reference. Satellites, vibrations and surfaces are left out.", "The level's depth is from the crystal's own cell, and the screening part from two runs of the supercell with the same settings, with the hole and without. There the hole's atom is a species of its own, and the others may have softer PAW files.", "The reference was calculated at its measured structure.", "The remaining notes are on the crystal's structure and ground state.", "The gap in r²SCAN is typically 20 to 30% too narrow, by our tests."], "values": {"binding_energy_from_the_valence_band_top_eV": 398.59, "binding_energy_shift_eV": 0.29, "initial_state_part_eV": -2.36, "screening_part_eV": 2.66, "counted_from": "the valence band's top", "reference_counted_from": "the Fermi level"}, "structure": {"cell": {"a": 10.032}, "sites": [["Y", "8a", 0, 0, 0], ["Sc", "24d", 0.2804, 0, 0.25], ["O", "48e", 0.1022, 0.1484, 0.6318]], "relaxed_in": "r²SCAN", "starting_structure": "an ordered model of a disordered alloy, made by putting other elements into a structure from the Materials Project or the Crystallography Open Database and relaxing it with the learned potential PET-OMat"}, "ground_state": {"method": "r²SCAN", "program": "our DFT code", "energy_above_hull_meV_per_atom": 33, "magnetic_order": "none"}, "run_times": {"this_property": ["Our DFT code, r²SCAN DFPT permittivity and Born charges with their ground state (40 atoms, 3×3×3 k-mesh, further k-points of its own for the field's response): 28 s on 16 vCPUs (AMD EPYC).", "pydefect, image-charge correction: 2 s on 4 vCPUs (AMD EPYC).", "Its runs, timed or not, include those on its reference."]}}